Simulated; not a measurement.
{"formula": "CoRhP", "space_group": "Pnma", "property": "plasma frequency and Fermi velocity", "method": {"name": "r²SCAN", "program": "The DFT code and BoltzTraP2 26.3.1", "known_error": "In our tests on 28 metals, its plasma frequencies missed the measured ones by 13% in the median and were mostly too high, most of all in the magnets Fe and FeSn, at 1.7 and 2.6 times the measured."}, "notes": ["BoltzTraP2 interpolated the bands from 630 irreducible k-points. The sums over the Fermi surface are at 300 K, without spin–orbit coupling. The plasma frequency is Drude's, unscreened. All electrons are taken to have one mean free path λ, which isn't calculated. Correlations that make electrons heavier are left out.", "These are the figures of the magnetic order that is given, and can change much with that order.", "The remaining notes are on the crystal's structure and ground state.", "r²SCAN puts the magnetic metals Cr, Fe and Co too low in energy beside many of their compounds, so one that has been made can seem unstable, most of all where that element is among its competing phases.", "r²SCAN can give a metal moments that are too large, or that the real one lacks, and can choose the wrong order."], "caution": "The crystal's structure or ground state is in some doubt; see the notes after the results.", "values": {"plasma_frequency_eV": 2.88, "rms_fermi_velocity_1e5_m_per_s": 2.56, "resistivity_times_mean_free_path_1e-16_ohm_m2": 17.9, "lowest_plasma_frequency_eV": 2.69, "highest_plasma_frequency_eV": 3.09, "resistivity_times_mean_free_path_along_best_axis_1e-16_ohm_m2": 15.2, "resistivity_times_mean_free_path_along_worst_axis_1e-16_ohm_m2": 21.4, "spin_polarisation_of_current_percent": 33}, "structure": {"cell": {"a": 5.805, "b": 3.628, "c": 6.634}, "sites": [["Co", "4c", 0.1386, 0.25, 0.0646], ["Rh", "4c", 0.0395, 0.25, 0.6649], ["P", "4c", 0.2678, 0.25, 0.3753]], "relaxed_in": "r²SCAN", "starting_structure": "a calculated one from the Alexandria database"}, "ground_state": {"method": "r²SCAN", "program": "dft", "energy_above_hull_meV_per_atom": 69, "magnetic_order": "ferromagnetic", "kind_of_order_is_decided_in_this_method": false}, "notes_on_the_results": {"notes": ["The plasma frequency is 3.09 eV along b, 2.86 along c and 2.69 along a, with a root mean square of 2.88.", "The resistivity times λ is 15.2 × 10⁻¹⁶ Ω m² along b, 18.0 along c and 21.4 along a, with a harmonic mean of 17.9.", "The mean plasma frequency is 2.35 eV for the majority spin and 1.67 eV for the minority spin, which add in squares. In these sums the two spins have 0.15 and 0.42 states per eV and atom, with root-mean-square velocities of 4.10 and 1.73 × 10⁵ m/s. With one relaxation time, the current's spin polarisation is 33%, in favour of the majority spin.", "The remaining notes are on the crystal's structure and ground state.", "Another structure of this formula, one built by analogy with a form of NiRhP, in space group P4/nmm, lies 21 meV per atom below the crystal.", "The magnetic order is undecided, since the lowest states are too close to rank with confidence."]}, "run_times": {"this_property": ["r²SCAN single point with band energies, 6 runs (12 atoms, 720 k-points, spin-polarised): from 26 s (bands at 105 k-points) to 66 s (bands at 320 k-points) on 16 vCPUs (Intel Xeon), summing to 4.9 min.", "BoltzTraP2, band interpolation and Boltzmann transport, 3 runs (12 atoms, 14 bands): from 7 s (105 irreducible k-points) to 10 s (630 irreducible k-points) on 4 vCPUs (AMD EPYC), summing to 27 s.", "Together these used 80 vCPU-minutes."]}}